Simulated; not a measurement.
{"formula": "AgPb2IBr4", "space_group": "C2/m", "property": "electric field gradients and quadrupole couplings", "method": {"name": "r²SCAN+rVV10", "program": "dft", "known_error": "In our tests on 74 crystals, 83 quadrupole couplings of various elements lay typically 10% from the measured ones, and within 25% four times in five, though small ones can be far off."}, "notes": ["The gradients are for atoms at rest. Vzz is the tensor's principal value of largest size. A coupling is the size of eQVzz/h, for the isotope's tabulated quadrupole moment Q (Stone, IAEA, INDC(NDS)-0833, 2021). A site's number counts its element's sites in the structure's order.", "Spin–orbit coupling is left out, which can move the gradients at and beside Pb and I. In our tests it moved some heavy elements' by next to nothing, and Bi's in Bi₂Se₃ by over half.", "We haven't compared a gradient at Pb with measurement, so the known error doesn't cover it.", "The remaining notes are on the crystal's structure and ground state.", "r²SCAN+rVV10 puts Cu's and Ag's filled d levels too high, so such a compound's gap is typically 1 to 2 eV too narrow, and can close.", "With spin–orbit coupling a gap in r²SCAN+rVV10 is usually too narrow, so it needn't be nearer the real one than the gap without."], "caution": "Some of these results are doubtful; see the notes after them.", "structure": {"cell": {"a": 13.337, "b": 4.263, "c": 9.236, "beta": 113.01}, "sites": [["Ag", "2a", 0, 0, 0], ["Pb", "4i", 0.1883, 0, 0.728], ["I", "2d", 0, 0.5, 0.5], ["Br", "4i", 0.1663, 0, 0.309], ["Br", "4i", 0.3745, 0, 0.0575]], "relaxed_in": "r²SCAN+rVV10", "starting_structure": "a calculated one from the Alexandria database"}, "values": {"sites": {"Ag": {"Vzz_1e21_V_per_m2": 2.52, "asymmetry": 0.8}, "Pb": {"Vzz_1e21_V_per_m2": 13.6, "asymmetry": 0.03}, "I": {"Vzz_1e21_V_per_m2": -31.6, "asymmetry": 0.32, "isotope": "127I", "quadrupole_coupling_size_MHz": 526, "highest_NQR_line_MHz": 155}, "Br1": {"Vzz_1e21_V_per_m2": -5.91, "asymmetry": 0.24, "Vzz_axis": "at 31° to its shortest bond (to Ag)", "isotope": "79Br", "quadrupole_coupling_size_MHz": 44.1, "highest_NQR_line_MHz": 22.2}, "Br2": {"Vzz_1e21_V_per_m2": -4.63, "asymmetry": 0.68, "Vzz_axis": "at 65° to its shortest bond (to Ag)", "isotope": "79Br", "quadrupole_coupling_size_MHz": 34.5, "highest_NQR_line_MHz": 18.5}}}, "ground_state": {"method": "r²SCAN+rVV10", "program": "dft", "energy_above_hull_meV_per_atom": 29, "magnetic_order": "none"}, "notes_on_the_results": {"notes": ["By Löwdin's projections, Br1's p orbital along the axis of Vzz holds 1.86 electrons, and the two across it 1.77 each on average; Br2's p orbital along the axis of Vzz holds 1.83 electrons, and the two across it 1.80 each on average. These counts move charge from anions to cations, so they compare only between sites with like neighbours, and to about 0.03 electron. In our tests an imbalance of under 0.2 electron followed the gradient poorly.", "Where the asymmetry is near 1, Vzz's sign and axis say little.", "The remaining notes are on the crystal's structure and ground state.", "The crystal's relaxation moved far from the starting structure."]}, "run_times": {"this_property": ["r²SCAN+rVV10 single point with electric field gradients (8 atoms, 180 k-points): 11 s on 4 vCPUs (AMD EPYC).", "r²SCAN+rVV10 single point (8 atoms, 180 k-points): 14 s on 4 vCPUs (AMD EPYC).", "Together these used 1.7 vCPU-minutes."]}}